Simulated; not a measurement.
{"formula": "CaV2O4", "space_group": "P1", "property": "refractive index and optical absorption", "method": {"name": "r²SCAN+U by independent particles, moved to HSE06's gap, without excitons, local fields, phonons or spin–orbit coupling", "program": "dft", "known_error": "We have no test on magnets, and in our tests on 54 other crystals with direct gaps over 1.2 eV, it missed the refractive index measured below the gap by 3% on average."}, "notes": ["HSE06 can hold up moments and open a false gap in a compound that is really a metal, as many with one d electron or a mixed valence are.", "The onsets share the error of HSE06's gap. In our tests on seven magnetic oxides of Ti or V, HSE06's gap was 0.9 to 2.2 eV wider than the measured one.", "The remaining notes are on the crystal's structure and ground state.", "In our tests on oxides, the gap in r²SCAN with a U missed measured ones by 0.5 eV on average, and was about as often too wide as too narrow.", "r²SCAN+U can choose the wrong magnetic order, or give one to a crystal that really has none.", "With a U, an order of the d orbitals can distort a crystal far more than it really does."], "caution": "Some of these results are doubtful; see the notes after them.", "structure": {"cell": {"a": 6.159, "b": 6.165, "c": 15.444, "alpha": 89.7, "beta": 89.63, "gamma": 60.13}, "sites": [["Ca", "1a", 0, 0, 0], ["Ca", "1a", 0.0004, 0.9998, 0.372], ["Ca", "1a", 0.3346, 0.3338, 0.4211], ["Ca", "1a", 0.6653, 0.6649, 0.7128], ["Ca", "1a", 0.6694, 0.6696, 0.0881], ["Ca", "1a", 0.9986, 0.9992, 0.7532], ["V", "1a", 0.1705, 0.1747, 0.2072], ["V", "1a", 0.1764, 0.6583, 0.2068], ["V", "1a", 0.3249, 0.8362, 0.5419], ["V", "1a", 0.3329, 0.3322, 0.6635], ["V", "1a", 0.335, 0.3338, 0.041], ["V", "1a", 0.4972, 0.4974, 0.8791], ["V", "1a", 0.4979, 0.9939, 0.8792], ["V", "1a", 0.6592, 0.1724, 0.2066], ["V", "1a", 0.6681, 0.667, 0.3307], ["V", "1a", 0.8346, 0.834, 0.5422], ["V", "1a", 0.8374, 0.3238, 0.542], ["V", "1a", 0.9936, 0.4992, 0.8793], ["O", "1a", 0.0014, 0.0009, 0.1474], ["O", "1a", 0.0559, 0.4883, 0.1302], ["O", "1a", 0.1456, 0.7054, 0.476], ["O", "1a", 0.148, 0.1459, 0.4757], ["O", "1a", 0.188, 0.6115, 0.9561], ["O", "1a", 0.1894, 0.1921, 0.9512], ["O", "1a", 0.3315, 0.3312, 0.7883], ["O", "1a", 0.3345, 0.3336, 0.2746], ["O", "1a", 0.3379, 0.8242, 0.279], ["O", "1a", 0.3621, 0.8128, 0.8162], ["O", "1a", 0.4614, 0.0564, 0.1296], ["O", "1a", 0.4915, 0.4634, 0.1321], ["O", "1a", 0.502, 0.9914, 0.615], ["O", "1a", 0.5042, 0.5036, 0.6134], ["O", "1a", 0.6111, 0.1863, 0.9561], ["O", "1a", 0.6616, 0.6629, 0.9485], ["O", "1a", 0.6665, 0.6644, 0.4573], ["O", "1a", 0.7061, 0.145, 0.4762], ["O", "1a", 0.8132, 0.3626, 0.8162], ["O", "1a", 0.8157, 0.8163, 0.8159], ["O", "1a", 0.8246, 0.841, 0.2793], ["O", "1a", 0.8428, 0.3366, 0.2793], ["O", "1a", 0.9922, 0.5014, 0.6149], ["O", "1a", 0.9978, 0.9973, 0.6115]], "relaxed_in": "r²SCAN+U (U = 1 eV on V)", "starting_structure": "a calculated one from the Materials Project"}, "values": {"refractive_index_at_long_wavelengths": 2.06, "electronic_permittivity": 4.24, "refractive_index_at_589_nm": 2.15, "refractive_index_at_589_nm_by_polarisation": {"at 42° from c": 2.1, "at 46° from b": 2.15, "at 59° from a": 2.19}, "birefringence_at_long_wavelengths": 0.051, "birefringence_at_589_nm": 0.082, "abbe_number": null, "onset_of_direct_absorption_at_1_per_μm_eV": 2.6, "onset_above_band_gap_eV": 0.44, "onset_of_direct_absorption_at_10_per_μm_eV": 3.22, "direct_absorption_at_589_nm_per_μm": 0, "efficiency_of_an_ideal_solar_cell_0.5_μm_thick_by_direct_absorption_percent": 9.5}, "ground_state": {"method": "r²SCAN+U", "program": "dft", "energy_above_hull_meV_per_atom": 107, "magnetic_order": "antiferromagnetic", "kind_of_order_is_decided_in_this_method": false}, "notes_on_the_results": {"notes": ["Every transition is moved up by 1.41 eV, which makes the least direct gap 2.18 eV, as in HSE06. That is also its band gap, to within 0.02 eV.", "The transition across r²SCAN+U's least direct gap is forbidden or nearly so: its Kane energy 2|p|²/m is under 0.01 eV. No transition at that point up to 3.0 eV higher has a mean Kane energy of 1 eV.", "Direct absorption that is under 1 per μm, but can still matter in a thick piece, begins at the least direct gap of 2.18 eV.", "Some polarisation reaches 1 per μm at 2.49 eV, and at 2.76 eV all of them do, a spread of 0.27 eV. The first polarisation lies at 34° from c and the last at 41° from a, 86° apart. In between, the strongest absorption falls back to 0.94 per μm, at 2.58 eV.", "Up to 9 eV, the mean ε₂, smoothed by 0.1 eV, has a peak of 1.3 at 3.7 eV.", "The mean index rises by 0.1101 from 656 to 486 nm, for an Abbe number of 10.4, which doesn't count, since the crystal absorbs at or near those wavelengths.", "Sunlight (AM1.5G) offers 11.3 mA/cm² above the band gap of 2.16 eV, of which a film 500 nm thick on a mirror, with no reflection at its front, absorbs 5.6. With only the radiative loss of a perfect absorber with that gap, a film's efficiency would be 9.5%. That is as uncertain as the absorption near the edge.", "The shift exceeds the gap that it corrects, so the strength of the absorption near the edge is uncertain. Where that absorption is strong, the index is uncertain too, even at long wavelengths. In a magnet one shift for all transitions is crude, and those within an ion's own shell, which colour many such crystals, are missing.", "The remaining notes are on the crystal's structure and ground state.", "The crystal's relaxation began in space group P3m1 with 42 atoms in the primitive cell, and didn't keep that symmetry.", "The crystal lies 107 meV per atom above another structure of this formula, one from the Materials Project in space group P2_1/c.", "The magnetic order is undecided, since the lowest states are too close to rank with confidence."]}, "run_times": {"this_property": ["HSE06 single point with band energies (84 atoms, 4 k-points, bands at 2 k-points, spin-polarised): 3.3 min on 32 vCPUs (AMD EPYC).", "r²SCAN+U single point with independent-particle optics (84 atoms, 36 k-points, 767 bands, k·p interpolation between the k-points, spin-polarised): 19 min on 16 vCPUs (AMD EPYC).", "r²SCAN+U single point with independent-particle optics (84 atoms, 36 k-points, 1 k-point for the optics, 283 empty bands, spin-polarised): 53 min on 16 vCPUs (AMD EPYC).", "Together these used 21 vCPU-hours."]}}